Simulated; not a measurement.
{"molecule": "Ta(OMe)", "what": "How methoxotantalum ionises, takes up an electron and breaks into ions, in the gas", "formula": "CH3OTa", "ligands": {"OMe": "methoxo"}, "about": "Each species is calculated as one molecule in vacuum, in its lowest form found. Molecules are chosen to fill series, and some have never been made.", "series": ["The ions of M(OMe), in the gas", "The ions of TaX, in the gas", "The ions of TaClₙ(OMe), in the gas", "The ions of Ta(OMe)ₙ, in the gas", "Ions by the loss of OMe from M(OMe), in the gas", "Ions by the loss of X from TaX, in the gas", "Ions by the loss of OMe from TaClₙ(OMe), in the gas", "Ions by the loss of OMe from Ta(OMe)ₙ, in the gas"], "method": {"program": "PySCF 2.15.1, with density fitting. Our own code converges most of its orbitals, by direct minimisation, moves the atoms, and does some of its sums in a faster order.", "structures": "Relaxed in ωB97X-D3(BJ) and def2-TZVP (def2-SVP on C and H past 12 atoms), with core potentials beyond Kr, and with diffuse s and p functions for an anion. Differences of its forces gave the harmonic vibrations. Hirshfeld's charges and spins rest on spherical, spin-restricted Hartree–Fock atoms in their ground configurations, with fractional fillings.", "search": "A neutral's shapes, conformers and spins were searched with the learned potential OrbMol-v2, and then with DFT. Each ion was relaxed in its likely spins, first in def2-SVP, from the neutral's structure, from forms that the potential proposed and, with up to 8 atoms, from stretched and bent ones. It's the lowest form that any start reached, even if its bonds changed. Other isomers weren't searched for, and may lie lower.", "energies": "Differences of single points on those structures, with all electrons and scalar relativity (X2C), in x2c-TZVPPall with diffuse s, p and d functions (on H, x2c-TZVPall with a diffuse s). Each electronic state is the lowest found in ωB97X-D3(BJ), and the other methods start from it. Open shells are unrestricted, and so is a singlet where that was found to lower it. The main method is ωB97M-V, whose VV10 term is added after convergence, and B2GP-PLYP is a double hybrid. Each species has the spin that is lowest in ωB97M-V, unless all three other functionals put another lower. PBE0, and r²SCAN more so, tend to spread a hole or an extra electron too widely, which makes such ions too stable. An anion counts only if it holds its electron, in ωB97M-V and at its own structure, since the energy of one that doesn't depends on the basis.", "CCSD(T)": "On BHandHLYP's determinant of the same state, in x2c-QZVPPall with diffuse s to f functions (on H, x2c-TZVPPall with diffuse s and p). The empty orbitals are cut to the natural ones with fillings over about 10⁻⁴, and MP2 adds the rest. The valence is correlated, with the outer core of groups 1 to 12 and the filled d shell of groups 13 and 14. It isn't extrapolated to a complete basis.", "shared_terms": "Every method's value includes the same spin–orbit shift, from two-component X2C with Boettger's screening, in a split-valence basis, with 30% exact and 70% non-collinear Slater exchange, whose spin part is scaled where a transition metal's spin would otherwise change. In tests that scaling itself lowered a state by up to 0.14 eV (2% of an ionisation energy), and which states had it isn't recorded. The shift can also miss much of a degenerate level's lowering, which matters most in small radicals of heavy metals. Adiabatic values and thresholds are for 0 K, with the same unscaled zero-point energies. Vertical ones have none. An affinity is positive where the anion lies below the neutral.", "neutrals_whose_search_was_refined_in_PBE0-D3(BJ)_in_dft": ["OCH3"]}, "checks_against_measurements": ["On 24 measured vertical ionisation energies of transition metals' compounds (d⁰ and d¹⁰ halides and oxides, metallocenes and two carbonyls), ωB97M-V is off by a mean of 0.22 eV (2.3%), which passes the limit of 5% that was set beforehand, as do its trends. It had no case like this one, so this counts as unchecked.", "On 23 measured adiabatic ionisation energies of transition metals' compounds (small oxides, carbonyls, Cp compounds and three monofluorides), ωB97M-V is off by a mean of 0.22 eV (2.9%), which passes the limit of 5% that was set beforehand, as do its trends. It had no case like this one, so this counts as unchecked.", "On 36 measured adiabatic electron affinities of transition metals' compounds (mostly oxides and carbonyls, with only two halides), ωB97M-V is off by a mean of 0.20 eV (9.8%), which passes the limit of 12% that was set beforehand, as do its trends. It had no case like this one, so this counts as unchecked.", "On 14 measured vertical detachment energies (two thirds of them of metal halides' closed-shell anions), ωB97M-V is off by a mean of 0.13 eV (2.7%), but that is too few to judge. It gave no value for 1 more. Its mean signed error is -2.0%, and its largest is 0.22 eV. Its differences between related molecules are 17% off, and 5 of the 5 that are clearly not zero have the right sign. The other methods' mean errors are PBE0-D3(BJ) 11.1% on 14, r²SCAN-D4 15.0% on 14, B2GP-PLYP-D3(BJ) 5.4% on 14, CCSD(T) 1.2% on 14.", "On 16 measured thresholds of dissociative ionisation (of halomethanes, three hydrides and three carbonyls), ωB97M-V is off by a mean of 0.25 eV (2.1%), which passes the limit of 3% that was set beforehand, as do its trends. It had no case like this one, so this counts as unchecked.", "Vertical affinities and the other thresholds have no check of their own."], "check_of_the_search": "120 of these molecules, of up to 25 atoms, were drawn at random and calculated again from other starts, with twice the search. Of 63 main-group ones, 59 kept their ionisation energies and adiabatic affinity within 0.05 eV (about 0.5% of an ionisation energy), and in 1 a value changed by over 0.2 eV or only one search found the ion. Of 57 with a transition metal, 54 kept their ionisation energies and adiabatic affinity within 0.05 eV (about 0.5% of an ionisation energy), and in none a value changed by over 0.2 eV or only one search found the ion.", "check_in_a_second_code": "Psi4 1.11 repeated ωB97M-V's single points for 56 small molecules drawn at random, from its own first guess and with no search for the electronic state. Of 99 adiabatic ionisation energies and affinities, 88 agree within 0.02 eV (about 0.2% of an ionisation energy, or 1% of an affinity), and 9 differ by over 0.1 eV. In 8 of those Psi4's total energies are the higher, as they would be if it stopped in a higher state. The median difference is 0.3 meV. ", "doubts": ["One determinant may give only part of the spin–orbit lowering of the free Ta, so thresholds that produce it may be too high.", "One determinant may give only part of the spin–orbit lowering of the free Ta⁺, so thresholds that produce it may be too high.", "One determinant may give only part of the spin–orbit lowering of the free Ta⁻, so thresholds that produce it may be too high.", "Some of these results are doubtful; see the notes after them."], "ionisation": {"vertical_ionisation_energy": {"eV": {"ωB97M-V": 6.72, "PBE0-D3(BJ)": 6.41, "r²SCAN-D4": 6.29, "B2GP-PLYP-D3(BJ)": 6.52, "CCSD(T)": 6.7}, "agreement": "They agree on its sign, and span 0.43 eV (6% of ωB97M-V's).", "of_which_eV": {"spin–orbit": 0.06}}, "adiabatic_ionisation_energy": {"eV": {"ωB97M-V": 6.65, "PBE0-D3(BJ)": 6.34, "r²SCAN-D4": 6.22, "B2GP-PLYP-D3(BJ)": 6.45, "CCSD(T)": 6.64}, "agreement": "They agree on its sign, and span 0.43 eV (6% of ωB97M-V's).", "of_which_eV": {"zero-point": 0.01, "spin–orbit": 0.05}}, "the_ion's_relaxation_from_the_neutral's_structure_in_ωB97M-V_eV": -0.08, "the_orbital_that_is_emptied_in_ωB97M-V": {"percent_on": {"Ta 6s": 88, "beyond the free atoms' filled and partly filled shells": 7}, "rms_radius_Å": 1.9, "without_that_electron_it_is_a": "quartet"}}, "attachment": {"vertical_electron_affinity": {"eV": {"ωB97M-V": 0.17, "PBE0-D3(BJ)": 0.36, "r²SCAN-D4": 0.42, "B2GP-PLYP-D3(BJ)": 0.27, "CCSD(T)": 0.29}, "agreement": "They agree on its sign, and span 0.25 eV (147% of ωB97M-V's).", "of_which_eV": {"spin–orbit": 0.13}}, "adiabatic_electron_affinity": {"eV": {"ωB97M-V": 0.29, "PBE0-D3(BJ)": 0.42, "r²SCAN-D4": 0.54, "B2GP-PLYP-D3(BJ)": 0.26, "CCSD(T)": 0.32}, "agreement": "They agree on its sign, and span 0.28 eV (97% of ωB97M-V's).", "of_which_eV": {"zero-point": 0.03, "spin–orbit": -0.01}}, "anion's_vertical_detachment_energy": {"eV": {"ωB97M-V": 0.37, "PBE0-D3(BJ)": 0.55, "r²SCAN-D4": 0.58, "B2GP-PLYP-D3(BJ)": 0.37, "CCSD(T)": 0.44}, "agreement": "They agree on its sign, and span 0.21 eV (57% of ωB97M-V's).", "of_which_eV": {"spin–orbit": -0.23}}, "the_ion's_relaxation_from_the_neutral's_structure_in_ωB97M-V_eV": -0.23, "the_extra_electron's_orbital_in_the_relaxed_anion_in_ωB97M-V": {"percent_on": {"Ta 5d": 85, "beyond the free atoms' filled and partly filled shells": 11}, "rms_radius_Å": 1.7, "without_that_electron_it_is_a": "triplet"}}, "breaking": {"a_threshold_is": "The least energy that an electron has to bring, for two parts at rest in their lowest forms. An ion can appear later than that, since no barrier or rate of breaking is calculated, and attachment happens only at the molecule's resonances, which aren't calculated either. A negative threshold means that the step gives out energy. To break a bond into neutrals or an ion pair, an electron usually has to excite the molecule first, which can take several eV more than the energy given. Only the breaks that are listed were calculated, and another, such as one within a ligand or the loss of H2 or HX, may need less.", "breaks": [{"parts": [{"species": "Ta", "name": "tantalum atom", "spins": {"Ta": "quartet", "Ta⁺": "quintet", "Ta⁻": "quintet"}, "in_ωB97M-V_eV": {"adiabatic ionisation energy": 7.71, "adiabatic electron affinity": -0.22}}, {"species": "OCH3", "name": "methoxy radical", "spins": {"OCH3": "doublet", "OCH3⁺": "singlet", "OCH3⁻": "singlet"}, "in_ωB97M-V_eV": {"adiabatic ionisation energy, to OCH3⁺ (rearranged)": 7.17, "adiabatic electron affinity": 1.46}, "notes": ["OCH3⁺ has 1 stretched or broken C–H bond (1.89 Å) and 1 new O–H contact at a bonding distance (0.98 Å).", "In the search's def2-SVP, the lowest form with the neutral's bonds is a triplet 3.5 eV higher, which may not be a minimum."]}], "thresholds": [{"bond dissociation energy at 0 K": "Ta(OMe) → Ta + OCH3", "eV": {"ωB97M-V": 4.22, "PBE0-D3(BJ)": 4.26, "r²SCAN-D4": 4.29, "B2GP-PLYP-D3(BJ)": 4.36, "CCSD(T)": 4.44}, "agreement": "They agree on its sign, and span 0.22 eV (5% of ωB97M-V's).", "of_which_eV": {"zero-point": -0.13, "spin–orbit": -0.31}}, {"dissociative ionisation": "e⁻ + Ta(OMe) → Ta⁺ + OCH3 + 2 e⁻", "eV": {"ωB97M-V": 11.93, "PBE0-D3(BJ)": 11.66, "r²SCAN-D4": 11.54, "B2GP-PLYP-D3(BJ)": 11.98, "CCSD(T)": 12.07}, "agreement": "They agree on its sign, and span 0.53 eV (4% of ωB97M-V's).", "of_which_eV": {"zero-point": -0.13, "spin–orbit": -0.11}, "dissociation_energy_of_Ta(OMe)⁺_into_these_in_ωB97M-V_eV": 5.28}, {"dissociative ionisation": "e⁻ + Ta(OMe) → Ta + OCH3⁺ (rearranged) + 2 e⁻", "eV": {"ωB97M-V": 11.39, "PBE0-D3(BJ)": 11.63, "r²SCAN-D4": 11.73, "B2GP-PLYP-D3(BJ)": 11.53, "CCSD(T)": 11.58}, "agreement": "They agree on its sign, and span 0.34 eV (3% of ωB97M-V's).", "of_which_eV": {"zero-point": -0.02, "spin–orbit": -0.31}, "dissociation_energy_of_Ta(OMe)⁺_into_these_in_ωB97M-V_eV": 4.75}, {"dissociative attachment": "e⁻ + Ta(OMe) → Ta⁻ + OCH3", "eV": {"ωB97M-V": 4.44, "PBE0-D3(BJ)": 4.12, "r²SCAN-D4": 4.07, "B2GP-PLYP-D3(BJ)": 4.57, "CCSD(T)": 4.46}, "agreement": "They agree on its sign, and span 0.50 eV (11% of ωB97M-V's).", "of_which_eV": {"zero-point": -0.13, "spin–orbit": 0.0}, "dissociation_energy_of_Ta(OMe)⁻_into_these_in_ωB97M-V_eV": 4.73}, {"dissociative attachment": "e⁻ + Ta(OMe) → Ta + OCH3⁻", "eV": {"ωB97M-V": 2.76, "PBE0-D3(BJ)": 2.89, "r²SCAN-D4": 2.9, "B2GP-PLYP-D3(BJ)": 2.86, "CCSD(T)": 2.9}, "agreement": "They agree on its sign, and span 0.14 eV (5% of ωB97M-V's).", "of_which_eV": {"zero-point": -0.16, "spin–orbit": -0.31}, "dissociation_energy_of_Ta(OMe)⁻_into_these_in_ωB97M-V_eV": 3.04}, {"ion pair": "e⁻ + Ta(OMe) → Ta⁺ + OCH3⁻ + e⁻", "eV": {"ωB97M-V": 10.47, "PBE0-D3(BJ)": 10.28, "r²SCAN-D4": 10.15, "B2GP-PLYP-D3(BJ)": 10.48, "CCSD(T)": 10.53}, "agreement": "They agree on its sign, and span 0.38 eV (4% of ωB97M-V's).", "of_which_eV": {"zero-point": -0.16, "spin–orbit": -0.11}}]}], "notes": ["In ωB97M-V the lowest dissociative ionisation here is e⁻ + Ta(OMe) → Ta + OCH3⁺ (rearranged) + 2 e⁻, at 11.39 eV. Another is lower in r²SCAN-D4.", "Of the thresholds given, the lowest whose ion keeps its own bonds is e⁻ + Ta(OMe) → Ta⁺ + OCH3 + 2 e⁻, at 11.93 eV.", "In ωB97M-V the lowest dissociative attachment here is e⁻ + Ta(OMe) → Ta + OCH3⁻, at 2.76 eV. It's the lowest in the other methods too."]}, "structures": [{"species": "Ta(OMe)", "spin": "triplet", "⟨S²⟩_in_ωB97M-V": 2.09, "spins_relaxed": ["singlet", "triplet", "quintet"], "electronic_energies_of_other_low_spins_over_this_one_eV": {"singlet": {"ωB97M-V": 0.37, "PBE0-D3(BJ)": 0.32, "r²SCAN-D4": 0.07, "B2GP-PLYP-D3(BJ)": 0.24, "note": "This is a mixture of spins (⟨S²⟩ is 1.00 in ωB97M-V), so the pure singlet's gap may differ much. It's probably about twice as large."}}, "starts_relaxed": {"by the learned potential": 58, "by DFT": 15}, "in_ωB97X-D3(BJ)": {"parts": [{"part": "Ta", "count": 1, "Hirshfeld_charge_e": 0.07, "Hirshfeld_spin": 2.0}, {"part": "OMe", "count": 1, "distances_Å": {"Ta–O": 1.813}, "Hirshfeld_charge_e": -0.07, "Hirshfeld_spin": 0.0}], "zero_point_energy_eV": 1.129, "harmonic_wavenumbers_cm⁻¹": "100 106 536 1183 1184 1244 1487 1501 1502 3065 3150 3151", "atoms_Å": "Ta 0.000 0.000 0.000; C 1.984 -1.343 2.151; O 1.116 -0.762 1.209; H 1.399 -1.755 2.975; H 2.555 -2.141 1.671; H 2.667 -0.581 2.530"}}, {"species": "Ta(OMe)⁺", "spin": "quartet", "⟨S²⟩_in_ωB97M-V": 3.76, "spins_relaxed": ["doublet", "quartet"], "electronic_energies_of_other_low_spins_over_this_one_eV": {"doublet": {"ωB97M-V": 0.04, "PBE0-D3(BJ)": 0.29, "r²SCAN-D4": 0.17, "B2GP-PLYP-D3(BJ)": 0.13, "note": "This is a mixture of spins (⟨S²⟩ is 1.14 in ωB97M-V), so the pure doublet's gap may differ much."}}, "starts_relaxed": {"by the learned potential": 28, "by DFT": 6}, "in_ωB97X-D3(BJ)": {"parts": [{"part": "Ta", "count": 1, "Hirshfeld_charge_e": 0.9, "Hirshfeld_spin": 3.0}, {"part": "OMe", "count": 1, "distances_Å": {"Ta–O": 1.767}, "Hirshfeld_charge_e": 0.1, "Hirshfeld_spin": 0.0}], "zero_point_energy_eV": 1.141, "harmonic_wavenumbers_cm⁻¹": "157 163 566 1174 1174 1192 1486 1489 1490 3098 3206 3206", "atoms_Å": "Ta 0.000 0.000 0.000; C 1.939 -1.347 2.171; O 1.070 -0.742 1.194; H 1.313 -1.800 2.937; H 2.540 -2.098 1.660; H 2.565 -0.561 2.589"}}, {"species": "Ta(OMe)⁻", "spin": "quartet", "⟨S²⟩_in_ωB97M-V": 3.79, "spins_relaxed": ["doublet", "quartet", "sextet"], "electronic_energies_of_other_low_spins_over_this_one_eV": {"doublet": {"ωB97M-V": 0.44, "PBE0-D3(BJ)": 0.32, "r²SCAN-D4": 0.41, "B2GP-PLYP-D3(BJ)": 0.3, "note": "This is a mixture of spins (⟨S²⟩ is 1.77 in ωB97M-V), so the pure doublet's gap may differ much."}}, "starts_relaxed": {"by the learned potential": 32, "by DFT": 7}, "in_ωB97X-D3(BJ)": {"parts": [{"part": "Ta", "count": 1, "Hirshfeld_charge_e": -0.64, "Hirshfeld_spin": 2.94}, {"part": "OMe", "count": 1, "distances_Å": {"Ta–O": 1.948}, "Hirshfeld_charge_e": -0.36, "Hirshfeld_spin": 0.07}], "zero_point_energy_eV": 1.097, "harmonic_wavenumbers_cm⁻¹": "100 121 493 1114 1171 1186 1468 1500 1500 2978 3030 3032", "atoms_Å": "Ta 0.000 0.000 0.000; C 2.383 1.533 -1.053; O 1.865 0.488 -0.279; H 1.591 2.120 -1.542; H 3.043 1.140 -1.840; H 2.972 2.220 -0.428"}}], "notes_on_the_results": {"doubts": ["The spin–orbit shift, which is only rough for a transition metal's ions, is 0.31 eV for Ta(OMe) → Ta + OCH3 (and over 0.3 eV for 2 more thresholds).", "In the reference determinant of CCSD(T), Ta(OMe) is a mixture of spins (⟨S²⟩ is 2.18, against 2.00 for a pure triplet), which makes CCSD(T) and B2GP-PLYP-D3(BJ) less sure.", "The doublet of Ta(OMe)⁺ lies too close to its quartet to be sure of its spin.", "In the reference determinant of B2GP-PLYP-D3(BJ), Ta(OMe) at the anion's structure is a mixture of spins (⟨S²⟩ is 2.28, against 2.00 for a pure triplet), which makes B2GP-PLYP-D3(BJ) less sure."]}, "run_times": ["search over shapes, conformers and spins, with the learned potential OrbMol-v2 (6 atoms): 22 s on 4 vCPUs (AMD EPYC).", "ωB97X-D3(BJ) relaxations of a neutral species, with its vibrations, and its single points in four functionals and with spin–orbit coupling, and its ions at that structure, its Hartree–Fock orbitals and its dipole in small fields, in PySCF, 3 runs (1 to 6 atoms): 64 to 1,087 s each on 4 vCPUs (AMD EPYC).", "CCSD(T) in a quadruple-zeta basis, in PySCF, 3 runs (6 atoms): 188 to 773 s each on 8 vCPUs (AMD EPYC).", "search over the ions' shapes, conformers and spins, with the learned potential OrbMol-v2, 2 runs (5 to 6 atoms): 28 to 34 s each on 4 vCPUs (AMD EPYC, Intel Xeon).", "ωB97X-D3(BJ) relaxations of a cation, with its vibrations, and its single points in four functionals and with spin–orbit coupling, in PySCF, 3 runs (1 to 6 atoms): 71 to 447 s each on 4 vCPUs (AMD EPYC).", "ωB97X-D3(BJ) relaxations of an anion, with its vibrations, and its single points in four functionals and with spin–orbit coupling, in PySCF, 3 runs (1 to 6 atoms): 70 to 914 s each on 4 vCPUs (AMD EPYC).", "CCSD(T) in a quadruple-zeta basis, in PySCF, 6 runs (1 to 5 atoms): 11 to 70 s each on 4 vCPUs (AMD EPYC)."]}